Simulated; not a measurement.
{"formula": "Nb2C", "space_group": "Pbcn", "property": "surface energy and work function", "of": {"face": "(0 1 0)", "termination": "Nb2C, with Nb2C at 1.52 Å beneath it as cut"}, "method": {"name": "r²SCAN on a slab", "program": "dft", "known_error": "In our r²SCAN tests, work functions were 0.2 eV too low on average and up to 0.7 (37 faces of 16 crystals), and five elements' mean surface energies within 21% of measurement; compounds' are untested."}, "notes": ["The surface stress is rough: in our test on one face of a metal, it went from 0.8 to 1.9 N/m with the mesh and the thickness.", "The cut breaks 44.6 Nb–Nb (3.08 to 3.16 Å) and 14.9 Nb–C (2.23 Å) bonds per nm², for the two new faces together.", "The slab is bare and stoichiometric. A learned potential (PET-OMat) chose its cut and starting positions, from which r²SCAN relaxed it. A reconstruction may have been missed, and no other thickness was tried."], "caution": "The crystal's structure or ground state is in some doubt; see the notes after the results.", "structure": {"cell": {"a": 4.961, "b": 6.255, "c": 5.429}, "sites": [["Nb", "8d", 0.2466, 0.1211, 0.0772], ["C", "4c", 0, 0.3778, 0.25]], "relaxed_in": "r²SCAN", "starting_structure": "a calculated one from the Alexandria database", "slab": {"atoms": 24, "thickness_A": 12.5, "surface_cell": {"a": 4.96, "b": 5.43, "gamma": 90.0}}}, "values": {"surface_energy_J_per_m2": 3.06, "work_function_eV": 3.33, "tensile_surface_stress_averaged_over_directions_N_per_m": 1.8, "outer_atoms_move_out_from_slab_middle_A": {"C": -0.15, "Nb": -0.07}}, "ground_state": {"method": "r²SCAN", "program": "dft", "energy_above_hull_meV_per_atom": 17, "magnetic_order": "none"}, "notes_on_the_results": {"notes": ["The remaining notes are on the crystal's structure and ground state.", "The crystal lies 17 meV per atom above another structure of this formula, one from the Materials Project in space group Pnma."]}, "run_times": {"this_property": ["The learned potential PET-OMat, first guess at the structure, which DFT may not use (12 atoms): 7 s on 4 vCPUs (AMD EPYC).", "The learned potential PET-OMat, screening and relaxations of candidate slabs, 3 runs (at most 112 atoms): from 32 s (1 face) to 3.1 min (14 faces) on 16 vCPUs (AMD EPYC), summing to 4.4 min.", "r²SCAN relaxation in a fixed cell, 3 runs (cell with vacuum): from 15 s (24 atoms, 56 k-points, 6 steps) to 42 s (48 atoms, 25 k-points, 7 steps) on 16 vCPUs, summing to 86 s.", "r²SCAN single point, 6 runs: from 9 s (12 atoms, 1,188 k-points) to 75 s (48 atoms, 56 k-points, cell with vacuum) on 16 vCPUs, summing to 2.5 min.", "Together these used 2.2 vCPU-hours.", "These runs were for 3 cuts of its faces together."]}}